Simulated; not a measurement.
{"material": "amorphous Nb₂Zr₂O₉ on GaN", "family": "amorphous insulators on GaN and silicon carbide", "design": {"channel": "GaN", "host": "Zr", "guest": "Nb", "share": 0.5, "nitrogen": 0}, "what": "one periodic stack of amorphous Nb₂Zr₂O₉ and GaN(0001), with two interfaces", "formula": "Ga120Nb16Zr16H18N120O81", "method": "Quenched from the melt with the learned potential PET-MAD, and partly relaxed in r²SCAN with the channel's inner planes held. The barriers use this stack's line-up, HSE06 edges for the channel, and dielectric-dependent PBE0 edges for the vibrating glass. The channel is two mirrored halves, whose backs are capped with hydrogen and face each other across a gap.", "check_against_measurements": {"summary": "Barriers for holes were compared with 18 photoemission values from three groups, mostly of simple oxides on GaN. A change of insulator within one group's values was 0.63 eV off, against 1.03 eV for predicting no change, but among the metal oxides alone it was hardly better than predicting no change. Barriers for electrons failed the same check (1.6 eV off, no better than no change), and oxynitrides, the interface's own dipole and the other properties are unchecked.", "properties": {"barrier for holes": {"bar": "missed, with an error in a change of 0.63 eV, where 0.5 was allowed and predicting no change gives 1.03", "least_change_taken_as_resolved": "0.65 eV"}}, "failed": {"barrier for electrons": "an error in a change of 1.63 eV, against a bar of 0.50 and 1.60 for predicting no change"}}, "known_limit": "Against 12 measured cases on GaN and SiC, ten of this method's conduction edges were within about 0.8 eV, as often high as low. MgO's was about 3 eV too low, and that of an oxide of Al and Ti 1.5 eV too high. So a change in the barrier for electrons between insulators was no better than predicting none.", "caveats": ["By our own rule, a cell is partly crystallised if its cations' strongest Bragg peak is over half a perfect crystal's. Glassy ones have 0.15 to 0.4 of it, and some lie between.", "The hybrid's gaps of these glasses can miss those of real films by about 2 eV either way. Silica's is 9.9 eV against a measured 8.9 (Afanas'ev and Stesmans, 2000), and MgO's barriers on GaN are 2.3 eV for holes and 0.1 for electrons, against a measured 1.2 and 2.8 (Supardan and colleagues, 2019)."], "against_photoemission": "This very pair wasn't compared. In the check's ZrO₂ on GaN, the insulator's conduction edge over the channel's valence edge is 0.32 eV below one group's measured value, and the barrier for holes is 0.75 eV above one group's measured value. This design may miss by another amount.", "quench_ps": 13.8, "partly_crystallised": false, "strongest_bragg_peak_of_the_cations": 0.404, "barriers_ev": {"electrons": 1.107, "holes": 1.081}, "r2scan_gap_at_one_k_point_ev": 2.414, "largest_force_left_ev_angstrom": 0.23, "structure_from_learned_potential": {"lattice_angstrom": [[9.567, 5.524, 0.0], [-9.567, 5.524, 0.0], [0.0, 0.0, 46.815]], "sites_fractional": [["Ga", 0.0014, 0.5018, 0.6015], ["Ga", 0.1685, 0.8358, 0.6002], ["Ga", 0.0008, 0.006, 0.6005], ["Ga", 0.1689, 0.3429, 0.5995], ["Ga", 0.3337, 0.6728, 0.5978], ["Ga", 0.3334, 0.1725, 0.5981], ["Ga", 0.4974, 0.504, 0.5996], ["Ga", 0.6705, 0.8379, 0.6006], ["Ga", 0.5016, 0.0052, 0.5997], ["Ga", 0.6688, 0.3348, 0.5978], ["Ga", 0.8347, 0.6697, 0.5926], ["Ga", 0.8369, 0.1689, 0.5998], ["N", 0.1641, 0.6682, 0.5855], ["N", 0.3333, 0.0041, 0.5854], ["N", 0.166, 0.1725, 0.5865], ["N", 0.3346, 0.5059, 0.5844], ["N", 0.5051, 0.8393, 0.5862], ["N", 0.5024, 0.3405, 0.5853], ["N", 0.6668, 0.6692, 0.5859], ["N", 0.8345, 0.0008, 0.5855], ["N", 0.6695, 0.1676, 0.5853], ["N", 0.8353, 0.5031, 0.5856], ["N", 0.0022, 0.8381, 0.5861], ["N", 0.001, 0.3372, 0.5852], ["Ga", 0.1656, 0.6661, 0.5441], ["Ga", 0.3336, 0.0004, 0.544], ["Ga", 0.1662, 0.1678, 0.5443], ["Ga", 0.3329, 0.5003, 0.5435], ["Ga", 0.5011, 0.8345, 0.5442], ["Ga", 0.5003, 0.3346, 0.5438], ["Ga", 0.6648, 0.6669, 0.5434], ["Ga", 0.8334, 0.0003, 0.5442], ["Ga", 0.6673, 0.1658, 0.5439], ["Ga", 0.8343, 0.4988, 0.5433], ["Ga", 0.0025, 0.836, 0.5436], ["Ga", 0.0001, 0.3337, 0.5442], ["N", 0.0, 0.5, 0.5302], ["N", 0.1667, 0.8333, 0.5302], ["N", 0.0, 0.0, 0.5302], ["N", 0.1667, 0.3333, 0.5302], ["N", 0.3333, 0.6667, 0.5302], ["N", 0.3333, 0.1667, 0.5302], ["N", 0.5, 0.5, 0.5302], ["N", 0.6667, 0.8333, 0.5302], ["N", 0.5, 0.0, 0.5302], ["N", 0.6667, 0.3333, 0.5302], ["N", 0.8333, 0.6667, 0.5302], ["N", 0.8333, 0.1667, 0.5302], ["Ga", 0.0, 0.5, 0.4884], ["Ga", 0.1667, 0.8333, 0.4884], ["Ga", 0.0, 0.0, 0.4884], ["Ga", 0.1667, 0.3333, 0.4884], ["Ga", 0.3333, 0.6667, 0.4884], ["Ga", 0.3333, 0.1667, 0.4884], ["Ga", 0.5, 0.5, 0.4884], ["Ga", 0.6667, 0.8333, 0.4884], ["Ga", 0.5, 0.0, 0.4884], ["Ga", 0.6667, 0.3333, 0.4884], ["Ga", 0.8333, 0.6667, 0.4884], ["Ga", 0.8333, 0.1667, 0.4884], ["N", 0.1667, 0.6667, 0.4747], ["N", 0.3333, 1.0, 0.4747], ["N", 0.1667, 0.1667, 0.4747], ["N", 0.3333, 0.5, 0.4747], ["N", 0.5, 0.8333, 0.4747], ["N", 0.5, 0.3333, 0.4747], ["N", 0.6667, 0.6667, 0.4747], ["N", 0.8333, 1.0, 0.4747], ["N", 0.6667, 0.1667, 0.4747], ["N", 0.8333, 0.5, 0.4747], ["N", 0.0, 0.8333, 0.4747], ["N", 1.0, 0.3333, 0.4747], ["Ga", 0.1667, 0.6667, 0.4329], ["Ga", 0.3333, 1.0, 0.4329], ["Ga", 0.1667, 0.1667, 0.4329], ["Ga", 0.3333, 0.5, 0.4329], ["Ga", 0.5, 0.8333, 0.4329], ["Ga", 0.5, 0.3333, 0.4329], ["Ga", 0.6667, 0.6667, 0.4329], ["Ga", 0.8333, 1.0, 0.4329], ["Ga", 0.6667, 0.1667, 0.4329], ["Ga", 0.8333, 0.5, 0.4329], ["Ga", 0.0, 0.8333, 0.4329], ["Ga", 1.0, 0.3333, 0.4329], ["N", 0.0, 0.5, 0.4192], ["N", 0.1667, 0.8333, 0.4192], ["N", 0.0, 0.0, 0.4192], ["N", 0.1667, 0.3333, 0.4192], ["N", 0.3333, 0.6667, 0.4192], ["N", 0.3333, 0.1667, 0.4192], ["N", 0.5, 0.5, 0.4192], ["N", 0.6667, 0.8333, 0.4192], ["N", 0.5, 0.0, 0.4192], ["N", 0.6667, 0.3333, 0.4192], ["N", 0.8333, 0.6667, 0.4192], ["N", 0.8333, 0.1667, 0.4192], ["Ga", 0.0, 0.5, 0.3774], ["Ga", 0.1667, 0.8333, 0.3774], ["Ga", 0.0, 0.0, 0.3774], ["Ga", 0.1667, 0.3333, 0.3774], ["Ga", 0.3333, 0.6667, 0.3774], ["Ga", 0.3333, 0.1667, 0.3774], ["Ga", 0.5, 0.5, 0.3774], ["Ga", 0.6667, 0.8333, 0.3774], ["Ga", 0.5, 0.0, 0.3774], ["Ga", 0.6667, 0.3333, 0.3774], ["Ga", 0.8333, 0.6667, 0.3774], ["Ga", 0.8333, 0.1667, 0.3774], ["N", 0.1667, 0.6667, 0.3637], ["N", 0.3333, 1.0, 0.3637], ["N", 0.1667, 0.1667, 0.3637], ["N", 0.3333, 0.5, 0.3637], ["N", 0.5, 0.8333, 0.3637], ["N", 0.5, 0.3333, 0.3637], ["N", 0.6667, 0.6667, 0.3637], ["N", 0.8333, 1.0, 0.3637], ["N", 0.6667, 0.1667, 0.3637], ["N", 0.8333, 0.5, 0.3637], ["N", 0.0, 0.8333, 0.3637], ["N", 1.0, 0.3333, 0.3637], ["H", 0.3333, 1.0, 0.342], ["H", 0.1667, 0.1667, 0.342], ["H", 0.3333, 0.5, 0.342], ["H", 0.5, 0.8333, 0.342], ["H", 0.6667, 0.6667, 0.342], ["H", 0.6667, 0.1667, 0.342], ["H", 0.8333, 0.5, 0.342], ["H", 0.0, 0.8333, 0.342], ["H", 1.0, 0.3333, 0.342], ["Ga", 0.9975, 0.4991, 0.0001], ["Ga", 0.1647, 0.8345, 0.0013], ["Ga", 0.9902, 0.9964, 0.9998], ["Ga", 0.1589, 0.3309, 0.0001], ["Ga", 0.3321, 0.6638, 0.0011], ["Ga", 0.3299, 0.166, 0.0009], ["Ga", 0.5037, 0.5043, 0.0001], ["Ga", 0.6606, 0.8364, 0.001], ["Ga", 0.4909, 0.9946, 0.0001], ["Ga", 0.6613, 0.3322, 0.9996], ["Ga", 0.8345, 0.6669, 0.0025], ["Ga", 0.8308, 0.1681, 0.9998], ["N", 0.1648, 0.6655, 0.0136], ["N", 0.3285, 1.0, 0.0146], ["N", 0.1597, 0.1635, 0.0126], ["N", 0.3314, 0.4949, 0.0136], ["N", 0.4944, 0.8313, 0.0152], ["N", 0.4969, 0.3352, 0.014], ["N", 0.6673, 0.6714, 0.0138], ["N", 0.8279, 0.0016, 0.0144], ["N", 0.6607, 0.1637, 0.0124], ["N", 0.8301, 0.496, 0.0141], ["N", 0.9986, 0.8359, 0.0144], ["N", 0.9955, 0.3337, 0.0142], ["Ga", 0.1665, 0.6663, 0.0554], ["Ga", 0.333, 1.0, 0.0558], ["Ga", 0.1656, 0.1661, 0.0549], ["Ga", 0.3333, 0.4991, 0.0553], ["Ga", 0.4995, 0.8333, 0.056], ["Ga", 0.4999, 0.3338, 0.0555], ["Ga", 0.6664, 0.6674, 0.0556], ["Ga", 0.8328, 0.0004, 0.0556], ["Ga", 0.6659, 0.1661, 0.0547], ["Ga", 0.833, 0.4987, 0.0556], ["Ga", 0.0003, 0.8344, 0.0558], ["Ga", 0.9994, 0.3334, 0.0556], ["N", 0.0, 0.5, 0.0691], ["N", 0.1667, 0.8333, 0.0691], ["N", 0.0, 0.0, 0.0691], ["N", 0.1667, 0.3333, 0.0691], ["N", 0.3333, 0.6667, 0.0691], ["N", 0.3333, 0.1667, 0.0691], ["N", 0.5, 0.5, 0.0691], ["N", 0.6667, 0.8333, 0.0691], ["N", 0.5, 0.0, 0.0691], ["N", 0.6667, 0.3333, 0.0691], ["N", 0.8333, 0.6667, 0.0691], ["N", 0.8333, 0.1667, 0.0691], ["Ga", 0.0, 0.5, 0.111], ["Ga", 0.1667, 0.8333, 0.111], ["Ga", 0.0, 0.0, 0.111], ["Ga", 0.1667, 0.3333, 0.111], ["Ga", 0.3333, 0.6667, 0.111], ["Ga", 0.3333, 0.1667, 0.111], ["Ga", 0.5, 0.5, 0.111], ["Ga", 0.6667, 0.8333, 0.111], ["Ga", 0.5, 0.0, 0.111], ["Ga", 0.6667, 0.3333, 0.111], ["Ga", 0.8333, 0.6667, 0.111], ["Ga", 0.8333, 0.1667, 0.111], ["N", 0.1667, 0.6667, 0.1246], ["N", 0.3333, 1.0, 0.1246], ["N", 0.1667, 0.1667, 0.1246], ["N", 0.3333, 0.5, 0.1246], ["N", 0.5, 0.8333, 0.1246], ["N", 0.5, 0.3333, 0.1246], ["N", 0.6667, 0.6667, 0.1246], ["N", 0.8333, 1.0, 0.1246], ["N", 0.6667, 0.1667, 0.1246], ["N", 0.8333, 0.5, 0.1246], ["N", 0.0, 0.8333, 0.1246], ["N", 1.0, 0.3333, 0.1246], ["Ga", 0.1667, 0.6667, 0.1664], ["Ga", 0.3333, 1.0, 0.1664], ["Ga", 0.1667, 0.1667, 0.1664], ["Ga", 0.3333, 0.5, 0.1664], ["Ga", 0.5, 0.8333, 0.1664], ["Ga", 0.5, 0.3333, 0.1664], ["Ga", 0.6667, 0.6667, 0.1664], ["Ga", 0.8333, 1.0, 0.1664], ["Ga", 0.6667, 0.1667, 0.1664], ["Ga", 0.8333, 0.5, 0.1664], ["Ga", 0.0, 0.8333, 0.1664], ["Ga", 1.0, 0.3333, 0.1664], ["N", 0.0, 0.5, 0.1801], ["N", 0.1667, 0.8333, 0.1801], ["N", 0.0, 0.0, 0.1801], ["N", 0.1667, 0.3333, 0.1801], ["N", 0.3333, 0.6667, 0.1801], ["N", 0.3333, 0.1667, 0.1801], ["N", 0.5, 0.5, 0.1801], ["N", 0.6667, 0.8333, 0.1801], ["N", 0.5, 0.0, 0.1801], ["N", 0.6667, 0.3333, 0.1801], ["N", 0.8333, 0.6667, 0.1801], ["N", 0.8333, 0.1667, 0.1801], ["Ga", 0.0, 0.5, 0.2219], ["Ga", 0.1667, 0.8333, 0.2219], ["Ga", 0.0, 0.0, 0.2219], ["Ga", 0.1667, 0.3333, 0.2219], ["Ga", 0.3333, 0.6667, 0.2219], ["Ga", 0.3333, 0.1667, 0.2219], ["Ga", 0.5, 0.5, 0.2219], ["Ga", 0.6667, 0.8333, 0.2219], ["Ga", 0.5, 0.0, 0.2219], ["Ga", 0.6667, 0.3333, 0.2219], ["Ga", 0.8333, 0.6667, 0.2219], ["Ga", 0.8333, 0.1667, 0.2219], ["N", 0.1667, 0.6667, 0.2356], ["N", 0.3333, 1.0, 0.2356], ["N", 0.1667, 0.1667, 0.2356], ["N", 0.3333, 0.5, 0.2356], ["N", 0.5, 0.8333, 0.2356], ["N", 0.5, 0.3333, 0.2356], ["N", 0.6667, 0.6667, 0.2356], ["N", 0.8333, 1.0, 0.2356], ["N", 0.6667, 0.1667, 0.2356], ["N", 0.8333, 0.5, 0.2356], ["N", 0.0, 0.8333, 0.2356], ["N", 1.0, 0.3333, 0.2356], ["H", 0.3333, 1.0, 0.2574], ["H", 0.1667, 0.1667, 0.2574], ["H", 0.3333, 0.5, 0.2574], ["H", 0.5, 0.8333, 0.2574], ["H", 0.6667, 0.6667, 0.2574], ["H", 0.6667, 0.1667, 0.2574], ["H", 0.8333, 0.5, 0.2574], ["H", 0.0, 0.8333, 0.2574], ["H", 1.0, 0.3333, 0.2574], ["O", 0.8455, 0.6527, 0.964], ["Zr", 0.6322, 0.1146, 0.8851], ["Zr", 0.8206, 0.4366, 0.753], ["O", 0.1583, 0.3862, 0.9102], ["O", 0.8467, 0.2633, 0.6977], ["O", 0.1573, 0.4746, 0.6881], ["Nb", 0.0369, 0.6926, 0.7915], ["O", 0.0608, 0.7894, 0.7588], ["O", 0.3752, 0.4525, 0.6916], ["O", 0.4878, 0.1294, 0.9104], ["O", 0.949, 0.2292, 0.8081], ["O", 0.8458, 0.2446, 0.7545], ["O", 0.1306, 0.8057, 0.9625], ["Nb", 0.3391, 0.542, 0.6602], ["O", 0.4836, 0.6471, 0.7947], ["O", 0.2996, 0.7122, 0.856], ["O", 0.6568, 0.3087, 0.6362], ["O", 0.0691, 0.1971, 0.7437], ["Nb", 0.9755, 0.3047, 0.9295], ["O", 0.4415, 0.9444, 0.9629], ["O", 0.0959, 0.0548, 0.7896], ["Zr", 0.5286, 0.8359, 0.7735], ["O", 0.8001, 0.574, 0.731], ["Nb", 0.4835, 0.2579, 0.9348], ["O", 0.8541, 0.1819, 0.9603], ["O", 0.6815, 0.9328, 0.7479], ["O", 0.2199, 0.7698, 0.8062], ["O", 0.7033, 0.8345, 0.6395], ["O", 0.3482, 0.7437, 0.7477], ["Zr", 0.1386, 0.0502, 0.7485], ["O", 0.017, 0.9221, 0.7197], ["O", 0.0664, 0.4137, 0.8565], ["Nb", 0.1202, 0.3114, 0.8349], ["O", 0.4833, 0.9956, 0.8572], ["O", 0.675, 0.3125, 0.8655], ["O", 0.396, 0.6255, 0.9087], ["O", 0.1747, 0.7693, 0.6987], ["O", 0.6805, 0.2567, 0.8096], ["O", 0.2053, 0.4633, 0.7398], ["Nb", 0.8224, 0.4559, 0.8895], ["O", 0.3545, 0.2024, 0.6372], ["O", 0.2166, 0.3781, 0.7989], ["Nb", 0.2016, 0.3218, 0.7102], ["O", 0.2908, 0.2132, 0.7219], ["O", 0.5487, 0.3077, 0.6893], ["O", 0.0757, 0.2151, 0.6841], ["O", 0.6429, 0.8604, 0.9618], ["O", 0.5317, 0.0062, 0.7925], ["O", 0.3535, 0.6478, 0.9624], ["Zr", 0.7141, 0.6173, 0.9341], ["O", 0.7032, 0.933, 0.8056], ["Zr", 0.4471, 0.8197, 0.9355], ["Zr", 0.4784, 0.161, 0.7894], ["Zr", 0.4622, 0.1711, 0.7211], ["O", 0.3687, 0.708, 0.6886], ["O", 0.337, 0.0679, 0.7574], ["O", 0.9312, 0.1334, 0.9131], ["O", 0.0141, 0.4983, 0.9055], ["O", 0.7634, 0.8027, 0.9166], ["O", 0.8663, 0.7552, 0.678], ["O", 0.0196, 0.5573, 0.7267], ["O", 0.8679, 0.1649, 0.6376], ["O", 0.6034, 0.286, 0.7539], ["Nb", 0.4946, 0.1952, 0.6567], ["O", 0.6297, 0.967, 0.9133], ["O", 0.3181, 0.0496, 0.8188], ["O", 0.9864, 0.7911, 0.8168], ["Zr", 0.976, 0.3262, 0.6629], ["Nb", 0.8509, 0.906, 0.6651], ["Zr", 0.2136, 0.5663, 0.8852], ["Nb", 0.2201, 0.6357, 0.7185], ["Zr", 0.0558, 0.3433, 0.7695], ["O", 0.3412, 0.698, 0.637], ["O", 0.3926, 0.3458, 0.9183], ["Nb", 0.449, 0.4968, 0.8176], ["O", 0.2326, 0.73, 0.9168], ["O", 0.3453, 0.1644, 0.962], ["Nb", 0.0557, 0.6653, 0.9361], ["O", 0.6363, 0.331, 0.9608], ["O", 0.186, 0.3952, 0.6382], ["O", 0.5307, 0.5304, 0.9598], ["O", 0.0146, 0.5021, 0.7802], ["O", 0.6645, 0.4474, 0.9101], ["O", 0.9988, 0.9933, 0.6397], ["O", 0.7996, 0.9923, 0.6947], ["Zr", 0.3307, 0.4678, 0.9376], ["O", 0.3185, 0.4488, 0.8485], ["O", 0.6116, 0.5598, 0.8381], ["Zr", 0.1155, 0.9941, 0.827], ["Zr", 0.3203, 0.8482, 0.6642], ["O", 0.4836, 0.0154, 0.6391], ["Nb", 0.3075, 0.8758, 0.8419], ["Zr", 0.706, 0.442, 0.8273], ["O", 0.0042, 0.5016, 0.9595], ["Zr", 0.9712, 0.7258, 0.7125], ["O", 0.1772, 0.8315, 0.6387], ["O", 0.8168, 0.5374, 0.7916], ["O", 0.0962, 0.1438, 0.849], ["O", 0.5869, 0.0768, 0.7191], ["O", 0.9776, 0.4749, 0.6395], ["O", 0.1754, 0.8924, 0.861], ["Nb", 0.7607, 0.1021, 0.7216], ["O", 0.9094, 0.6508, 0.9119], ["O", 0.9307, 0.9727, 0.9617], ["O", 0.4887, 0.3496, 0.8055], ["O", 0.8737, 0.5496, 0.8548], ["Nb", 0.8025, 0.9662, 0.9353], ["O", 0.8029, 0.2798, 0.9088], ["O", 0.1464, 0.3443, 0.961], ["Nb", 0.744, 0.1085, 0.8138], ["O", 0.3831, 0.0394, 0.6857], ["O", 0.4749, 0.5372, 0.6375], ["O", 0.7601, 0.1132, 0.8522]]}, "structure_after_r2scan": {"lattice_angstrom": [[9.567, 5.524, 0.0], [-9.567, 5.524, 0.0], [0.0, 0.0, 46.815]], "sites_fractional": [["Ga", 0.0002, 0.4988, 0.6015], ["Ga", 0.1677, 0.8332, 0.6002], ["Ga", 0.9997, 0.0032, 0.6007], ["Ga", 0.1673, 0.3401, 0.5997], ["Ga", 0.3324, 0.6699, 0.5984], ["Ga", 0.3327, 0.1698, 0.5981], ["Ga", 0.4957, 0.5017, 0.5999], ["Ga", 0.6702, 0.8354, 0.6006], ["Ga", 0.5005, 0.0022, 0.6001], ["Ga", 0.6668, 0.3319, 0.598], ["Ga", 0.834, 0.6679, 0.593], ["Ga", 0.8356, 0.1659, 0.5995], ["N", 0.1634, 0.6657, 0.5856], ["N", 0.333, 0.0018, 0.5855], ["N", 0.1652, 0.1702, 0.5866], ["N", 0.333, 0.5036, 0.5847], ["N", 0.5041, 0.8367, 0.5866], ["N", 0.5011, 0.3385, 0.5854], ["N", 0.6655, 0.6665, 0.586], ["N", 0.8339, 0.998, 0.5854], ["N", 0.6679, 0.165, 0.5853], ["N", 0.8339, 0.5006, 0.5858], ["N", 0.0018, 0.8361, 0.5861], ["N", 0.0001, 0.3346, 0.5852], ["Ga", 0.1657, 0.6659, 0.5443], ["Ga", 0.3337, 0.0001, 0.5441], ["Ga", 0.1661, 0.1676, 0.5444], ["Ga", 0.3326, 0.5001, 0.5437], ["Ga", 0.5009, 0.8343, 0.5445], ["Ga", 0.5001, 0.3345, 0.5439], ["Ga", 0.6647, 0.6666, 0.5436], ["Ga", 0.8334, 0.9999, 0.5442], ["Ga", 0.6669, 0.1654, 0.544], ["Ga", 0.8341, 0.4986, 0.5435], ["Ga", 0.0023, 0.8357, 0.5437], ["Ga", 0.0002, 0.3336, 0.5442], ["N", 0.0, 0.5, 0.5302], ["N", 0.1667, 0.8333, 0.5302], ["N", 0.0, 0.0, 0.5302], ["N", 0.1667, 0.3333, 0.5302], ["N", 0.3333, 0.6667, 0.5302], ["N", 0.3333, 0.1667, 0.5302], ["N", 0.5, 0.5, 0.5302], ["N", 0.6667, 0.8333, 0.5302], ["N", 0.5, 0.0, 0.5302], ["N", 0.6667, 0.3333, 0.5302], ["N", 0.8333, 0.6667, 0.5302], ["N", 0.8333, 0.1667, 0.5302], ["Ga", 0.0, 0.5, 0.4884], ["Ga", 0.1667, 0.8333, 0.4884], ["Ga", 0.0, 0.0, 0.4884], ["Ga", 0.1667, 0.3333, 0.4884], ["Ga", 0.3333, 0.6667, 0.4884], ["Ga", 0.3333, 0.1667, 0.4884], ["Ga", 0.5, 0.5, 0.4884], ["Ga", 0.6667, 0.8333, 0.4884], ["Ga", 0.5, 0.0, 0.4884], ["Ga", 0.6667, 0.3333, 0.4884], ["Ga", 0.8333, 0.6667, 0.4884], ["Ga", 0.8333, 0.1667, 0.4884], ["N", 0.1667, 0.6667, 0.4747], ["N", 0.3333, 1.0, 0.4747], ["N", 0.1667, 0.1667, 0.4747], ["N", 0.3333, 0.5, 0.4747], ["N", 0.5, 0.8333, 0.4747], ["N", 0.5, 0.3333, 0.4747], ["N", 0.6667, 0.6667, 0.4747], ["N", 0.8333, 1.0, 0.4747], ["N", 0.6667, 0.1667, 0.4747], ["N", 0.8333, 0.5, 0.4747], ["N", 0.0, 0.8333, 0.4747], ["N", 1.0, 0.3333, 0.4747], ["Ga", 0.1667, 0.6667, 0.4329], ["Ga", 0.3333, 1.0, 0.4329], ["Ga", 0.1667, 0.1667, 0.4329], ["Ga", 0.3333, 0.5, 0.4329], ["Ga", 0.5, 0.8333, 0.4329], ["Ga", 0.5, 0.3333, 0.4329], ["Ga", 0.6667, 0.6667, 0.4329], ["Ga", 0.8333, 1.0, 0.4329], ["Ga", 0.6667, 0.1667, 0.4329], ["Ga", 0.8333, 0.5, 0.4329], ["Ga", 0.0, 0.8333, 0.4329], ["Ga", 1.0, 0.3333, 0.4329], ["N", 0.0, 0.5, 0.4192], ["N", 0.1667, 0.8333, 0.4192], ["N", 0.0, 0.0, 0.4192], ["N", 0.1667, 0.3333, 0.4192], ["N", 0.3333, 0.6667, 0.4192], ["N", 0.3333, 0.1667, 0.4192], ["N", 0.5, 0.5, 0.4192], ["N", 0.6667, 0.8333, 0.4192], ["N", 0.5, 0.0, 0.4192], ["N", 0.6667, 0.3333, 0.4192], ["N", 0.8333, 0.6667, 0.4192], ["N", 0.8333, 0.1667, 0.4192], ["Ga", 0.0, 0.5, 0.3774], ["Ga", 0.1667, 0.8333, 0.3774], ["Ga", 0.0, 0.0, 0.3774], ["Ga", 0.1667, 0.3333, 0.3774], ["Ga", 0.3333, 0.6667, 0.3774], ["Ga", 0.3333, 0.1667, 0.3774], ["Ga", 0.5, 0.5, 0.3774], ["Ga", 0.6667, 0.8333, 0.3774], ["Ga", 0.5, 0.0, 0.3774], ["Ga", 0.6667, 0.3333, 0.3774], ["Ga", 0.8333, 0.6667, 0.3774], ["Ga", 0.8333, 0.1667, 0.3774], ["N", 0.1667, 0.6667, 0.3637], ["N", 0.3333, 1.0, 0.3637], ["N", 0.1667, 0.1667, 0.3637], ["N", 0.3333, 0.5, 0.3637], ["N", 0.5, 0.8333, 0.3637], ["N", 0.5, 0.3333, 0.3637], ["N", 0.6667, 0.6667, 0.3637], ["N", 0.8333, 1.0, 0.3637], ["N", 0.6667, 0.1667, 0.3637], ["N", 0.8333, 0.5, 0.3637], ["N", 0.0, 0.8333, 0.3637], ["N", 1.0, 0.3333, 0.3637], ["H", 0.3333, 1.0, 0.342], ["H", 0.1667, 0.1667, 0.342], ["H", 0.3333, 0.5, 0.342], ["H", 0.5, 0.8333, 0.342], ["H", 0.6667, 0.6667, 0.342], ["H", 0.6667, 0.1667, 0.342], ["H", 0.8333, 0.5, 0.342], ["H", 0.0, 0.8333, 0.342], ["H", 1.0, 0.3333, 0.342], ["Ga", 0.0015, 0.4995, 0.9993], ["Ga", 0.1676, 0.8332, 0.0007], ["Ga", 0.9949, 0.9964, 0.9999], ["Ga", 0.1631, 0.3312, 0.0], ["Ga", 0.336, 0.663, 0.0008], ["Ga", 0.3339, 0.1656, 0.0005], ["Ga", 0.508, 0.5044, 0.0], ["Ga", 0.6651, 0.8359, 0.0007], ["Ga", 0.4948, 0.9942, 0.9997], ["Ga", 0.665, 0.3317, 0.9994], ["Ga", 0.8368, 0.6666, 0.0024], ["Ga", 0.8351, 0.168, 0.9993], ["N", 0.1684, 0.665, 0.0133], ["N", 0.332, 0.9992, 0.0141], ["N", 0.1641, 0.1638, 0.0125], ["N", 0.3352, 0.4949, 0.0136], ["N", 0.4984, 0.8309, 0.0148], ["N", 0.5006, 0.3347, 0.0138], ["N", 0.6703, 0.671, 0.014], ["N", 0.8321, 0.0017, 0.0141], ["N", 0.6647, 0.1634, 0.0122], ["N", 0.834, 0.4959, 0.0137], ["N", 0.0023, 0.8352, 0.0143], ["N", 0.9995, 0.3342, 0.0138], ["Ga", 0.1668, 0.6662, 0.0552], ["Ga", 0.3334, 0.9998, 0.0555], ["Ga", 0.1662, 0.1662, 0.0549], ["Ga", 0.3338, 0.4991, 0.0553], ["Ga", 0.4999, 0.8332, 0.0558], ["Ga", 0.5003, 0.3338, 0.0553], ["Ga", 0.6667, 0.6674, 0.0556], ["Ga", 0.8331, 0.0004, 0.0555], ["Ga", 0.6665, 0.166, 0.0546], ["Ga", 0.8335, 0.4987, 0.0554], ["Ga", 0.0007, 0.8343, 0.0557], ["Ga", 0.9998, 0.3336, 0.0554], ["N", 0.0, 0.5, 0.0691], ["N", 0.1667, 0.8333, 0.0691], ["N", 0.0, 0.0, 0.0691], ["N", 0.1667, 0.3333, 0.0691], ["N", 0.3333, 0.6667, 0.0691], ["N", 0.3333, 0.1667, 0.0691], ["N", 0.5, 0.5, 0.0691], ["N", 0.6667, 0.8333, 0.0691], ["N", 0.5, 0.0, 0.0691], ["N", 0.6667, 0.3333, 0.0691], ["N", 0.8333, 0.6667, 0.0691], ["N", 0.8333, 0.1667, 0.0691], ["Ga", 0.0, 0.5, 0.111], ["Ga", 0.1667, 0.8333, 0.111], ["Ga", 0.0, 0.0, 0.111], ["Ga", 0.1667, 0.3333, 0.111], ["Ga", 0.3333, 0.6667, 0.111], ["Ga", 0.3333, 0.1667, 0.111], ["Ga", 0.5, 0.5, 0.111], ["Ga", 0.6667, 0.8333, 0.111], ["Ga", 0.5, 0.0, 0.111], ["Ga", 0.6667, 0.3333, 0.111], ["Ga", 0.8333, 0.6667, 0.111], ["Ga", 0.8333, 0.1667, 0.111], ["N", 0.1667, 0.6667, 0.1246], ["N", 0.3333, 1.0, 0.1246], ["N", 0.1667, 0.1667, 0.1246], ["N", 0.3333, 0.5, 0.1246], ["N", 0.5, 0.8333, 0.1246], ["N", 0.5, 0.3333, 0.1246], ["N", 0.6667, 0.6667, 0.1246], ["N", 0.8333, 1.0, 0.1246], ["N", 0.6667, 0.1667, 0.1246], ["N", 0.8333, 0.5, 0.1246], ["N", 0.0, 0.8333, 0.1246], ["N", 1.0, 0.3333, 0.1246], ["Ga", 0.1667, 0.6667, 0.1664], ["Ga", 0.3333, 1.0, 0.1664], ["Ga", 0.1667, 0.1667, 0.1664], ["Ga", 0.3333, 0.5, 0.1664], ["Ga", 0.5, 0.8333, 0.1664], ["Ga", 0.5, 0.3333, 0.1664], ["Ga", 0.6667, 0.6667, 0.1664], ["Ga", 0.8333, 1.0, 0.1664], ["Ga", 0.6667, 0.1667, 0.1664], ["Ga", 0.8333, 0.5, 0.1664], ["Ga", 0.0, 0.8333, 0.1664], ["Ga", 1.0, 0.3333, 0.1664], ["N", 0.0, 0.5, 0.1801], ["N", 0.1667, 0.8333, 0.1801], ["N", 0.0, 0.0, 0.1801], ["N", 0.1667, 0.3333, 0.1801], ["N", 0.3333, 0.6667, 0.1801], ["N", 0.3333, 0.1667, 0.1801], ["N", 0.5, 0.5, 0.1801], ["N", 0.6667, 0.8333, 0.1801], ["N", 0.5, 0.0, 0.1801], ["N", 0.6667, 0.3333, 0.1801], ["N", 0.8333, 0.6667, 0.1801], ["N", 0.8333, 0.1667, 0.1801], ["Ga", 0.0, 0.5, 0.2219], ["Ga", 0.1667, 0.8333, 0.2219], ["Ga", 0.0, 0.0, 0.2219], ["Ga", 0.1667, 0.3333, 0.2219], ["Ga", 0.3333, 0.6667, 0.2219], ["Ga", 0.3333, 0.1667, 0.2219], ["Ga", 0.5, 0.5, 0.2219], ["Ga", 0.6667, 0.8333, 0.2219], ["Ga", 0.5, 0.0, 0.2219], ["Ga", 0.6667, 0.3333, 0.2219], ["Ga", 0.8333, 0.6667, 0.2219], ["Ga", 0.8333, 0.1667, 0.2219], ["N", 0.1667, 0.6667, 0.2356], ["N", 0.3333, 1.0, 0.2356], ["N", 0.1667, 0.1667, 0.2356], ["N", 0.3333, 0.5, 0.2356], ["N", 0.5, 0.8333, 0.2356], ["N", 0.5, 0.3333, 0.2356], ["N", 0.6667, 0.6667, 0.2356], ["N", 0.8333, 1.0, 0.2356], ["N", 0.6667, 0.1667, 0.2356], ["N", 0.8333, 0.5, 0.2356], ["N", 0.0, 0.8333, 0.2356], ["N", 1.0, 0.3333, 0.2356], ["H", 0.3333, 1.0, 0.2574], ["H", 0.1667, 0.1667, 0.2574], ["H", 0.3333, 0.5, 0.2574], ["H", 0.5, 0.8333, 0.2574], ["H", 0.6667, 0.6667, 0.2574], ["H", 0.6667, 0.1667, 0.2574], ["H", 0.8333, 0.5, 0.2574], ["H", 0.0, 0.8333, 0.2574], ["H", 1.0, 0.3333, 0.2574], ["O", 0.8457, 0.655, 0.9639], ["Zr", 0.6515, 0.1179, 0.8872], ["Zr", 0.8147, 0.4277, 0.7541], ["O", 0.1715, 0.3869, 0.9096], ["O", 0.8302, 0.2453, 0.6958], ["O", 0.1488, 0.4622, 0.6888], ["Nb", 0.0266, 0.6717, 0.7959], ["O", 0.0445, 0.7534, 0.7623], ["O", 0.3635, 0.436, 0.6918], ["O", 0.4977, 0.1257, 0.9096], ["O", 0.9262, 0.2112, 0.8095], ["O", 0.843, 0.2413, 0.7519], ["O", 0.1407, 0.8019, 0.9618], ["Nb", 0.3326, 0.5316, 0.6609], ["O", 0.4711, 0.6278, 0.7968], ["O", 0.3444, 0.7315, 0.8569], ["O", 0.6502, 0.3003, 0.6362], ["O", 0.0601, 0.1816, 0.7453], ["Nb", 0.9915, 0.3071, 0.9298], ["O", 0.4555, 0.9467, 0.9621], ["O", 0.0941, 0.0382, 0.793], ["Zr", 0.5147, 0.8196, 0.7755], ["O", 0.7881, 0.5613, 0.732], ["Nb", 0.4914, 0.2536, 0.9346], ["O", 0.8642, 0.1821, 0.9599], ["O", 0.668, 0.9298, 0.7508], ["O", 0.2168, 0.7501, 0.8088], ["O", 0.7011, 0.8258, 0.6395], ["O", 0.34, 0.725, 0.7482], ["Zr", 0.134, 0.0439, 0.7515], ["O", 0.0133, 0.9055, 0.7244], ["O", 0.0659, 0.4162, 0.856], ["Nb", 0.0868, 0.2858, 0.8355], ["O", 0.5372, 0.0165, 0.8508], ["O", 0.6899, 0.3082, 0.8659], ["O", 0.4132, 0.6225, 0.9085], ["O", 0.1665, 0.7553, 0.6995], ["O", 0.67, 0.2358, 0.81], ["O", 0.1879, 0.4447, 0.7405], ["Nb", 0.8434, 0.4618, 0.8892], ["O", 0.3504, 0.1931, 0.6372], ["O", 0.1981, 0.3537, 0.8017], ["Nb", 0.1912, 0.3089, 0.7112], ["O", 0.2822, 0.2026, 0.7229], ["O", 0.5422, 0.2956, 0.6896], ["O", 0.064, 0.2012, 0.6853], ["O", 0.6548, 0.8549, 0.9612], ["O", 0.4853, 0.9669, 0.7964], ["O", 0.3598, 0.6455, 0.9622], ["Zr", 0.7216, 0.6165, 0.9333], ["O", 0.6818, 0.9186, 0.81], ["Zr", 0.4598, 0.8178, 0.9356], ["Zr", 0.4725, 0.1507, 0.7896], ["Zr", 0.4526, 0.1599, 0.7211], ["O", 0.3599, 0.6941, 0.6894], ["O", 0.3301, 0.056, 0.7578], ["O", 0.9455, 0.1352, 0.9133], ["O", 0.0343, 0.5038, 0.904], ["O", 0.7829, 0.8066, 0.9158], ["O", 0.8662, 0.7529, 0.6793], ["O", 0.0063, 0.541, 0.7265], ["O", 0.8626, 0.1569, 0.6373], ["O", 0.5973, 0.2721, 0.754], ["Nb", 0.4891, 0.1845, 0.6567], ["O", 0.6423, 0.9642, 0.9135], ["O", 0.323, 0.052, 0.8201], ["O", 0.9878, 0.7829, 0.8203], ["Zr", 0.9684, 0.317, 0.6629], ["Nb", 0.8469, 0.8991, 0.6653], ["Zr", 0.2375, 0.5629, 0.8817], ["Nb", 0.2093, 0.6202, 0.7193], ["Zr", 0.0388, 0.3228, 0.771], ["O", 0.3343, 0.6883, 0.6375], ["O", 0.4096, 0.3482, 0.9175], ["Nb", 0.4357, 0.4804, 0.8204], ["O", 0.253, 0.7328, 0.9154], ["O", 0.351, 0.1639, 0.9614], ["Nb", 0.0776, 0.6668, 0.9344], ["O", 0.6425, 0.3267, 0.9605], ["O", 0.1798, 0.3854, 0.6386], ["O", 0.5376, 0.5275, 0.9597], ["O", 0.0046, 0.484, 0.7816], ["O", 0.6837, 0.4479, 0.9098], ["O", 0.9937, 0.9855, 0.6397], ["O", 0.789, 0.9769, 0.6956], ["Zr", 0.3423, 0.4664, 0.9373], ["O", 0.3098, 0.4492, 0.8509], ["O", 0.6004, 0.5404, 0.8404], ["Zr", 0.1202, 0.9835, 0.8309], ["Zr", 0.3122, 0.8377, 0.665], ["O", 0.4795, 0.0063, 0.6397], ["Nb", 0.3378, 0.8783, 0.8379], ["Zr", 0.6954, 0.4255, 0.8291], ["O", 0.0163, 0.5019, 0.9585], ["Zr", 0.9617, 0.7112, 0.7143], ["O", 0.1743, 0.8253, 0.6386], ["O", 0.8073, 0.5211, 0.7938], ["O", 0.0949, 0.1356, 0.8512], ["O", 0.5746, 0.062, 0.718], ["O", 0.9735, 0.4673, 0.6394], ["O", 0.2075, 0.8862, 0.8596], ["Nb", 0.7494, 0.0906, 0.7213], ["O", 0.9267, 0.6523, 0.9118], ["O", 0.946, 0.9759, 0.9615], ["O", 0.4801, 0.3367, 0.8065], ["O", 0.8755, 0.546, 0.8537], ["Nb", 0.8172, 0.9666, 0.9352], ["O", 0.8193, 0.2846, 0.9092], ["O", 0.1561, 0.3431, 0.9606], ["Nb", 0.7114, 0.0831, 0.8231], ["O", 0.3713, 0.0291, 0.6857], ["O", 0.4686, 0.53, 0.6377], ["O", 0.798, 0.1164, 0.8581]]}, "definitions": "The barrier for holes is the channel's valence edge less the insulator's, and that for electrons is the insulator's conduction edge less the channel's. By our own rule, the glass's valence edge passes over one filled level for every 20 anions, which in oxides usually puts it 0.2 to 0.7 eV under the highest, and with nitrogen can put it further. Its conduction edge passes over up to as many empty levels that are spread over fewer than ten atoms.", "run_times": ["r²SCAN and HSE06 on the channel's crystal (4 atoms): 11 s on 16 vCPUs (Intel Xeon).", "melt, quench and vibrations of the glass with PET-MAD, 6 runs (104 atoms): 1,375 to 3,407 s each on 4 vCPUs (AMD EPYC).", "r²SCAN relaxation of the glass in the DFT code, 6 runs (104 atoms): 131 to 710 s each on 16 vCPUs (AMD EPYC, Intel Xeon).", "levels of the glass in the DFT code, once with HSE06 and twice with dielectric-dependent PBE0, 6 runs (104 atoms): 234 to 483 s each on 16 vCPUs (AMD EPYC, Intel Xeon).", "melt and quench of the insulator on the channel with PET-MAD, 10 runs (281 atoms): 686 to 1,755 s each on 16 vCPUs (AMD EPYC, Intel Xeon).", "r²SCAN relaxation of the stack in the DFT code, 10 runs (371 atoms): 655 to 1,370 s each on 16 vCPUs (Intel Xeon)."]}